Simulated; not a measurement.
{"formula": "TiSb", "space_group": "P6_3/mmc", "property": "surface energy and work function", "of": {"face": "(0 0 0 1)", "termination": "half a plane of Ti, with Sb at 1.55 Å beneath it as cut"}, "method": {"name": "r²SCAN on a slab", "program": "dft", "known_error": "In our r²SCAN tests on four faces of Fe and Ni, work functions were 0.25 to 1.0 eV too low, and Fe's mean surface energy matched measurement; other magnets' are untested."}, "notes": ["Those differ slightly, which adds to the error of any difference between the runs, and can by itself fail a check.", "The slab was started in the crystal's magnetic order, and no other was tried at the face.", "The surface stress is rough: in our test on one face of a metal, it went from 0.8 to 1.9 N/m with the mesh and the thickness.", "The moments are sizes, for each element's outermost atoms, however deep those lie. Each is within a sphere whose radius is about 0.4 of its atom's shortest bond, so a change in that bond at the face changes the value by that alone.", "The cut leaves half of one plane on each side, and a face that ends in a whole plane can have very different values.", "The cut breaks 21.1 Ti–Sb (2.81 Å) and 7.0 Ti–Ti (3.11 Å) bonds per nm², for the two new faces together.", "The slab is bare and stoichiometric. A learned potential (PET-OMat) chose its cut and starting positions, from which r²SCAN relaxed it, with its middle held. A reconstruction may have been missed, and no other thickness was tried.", "The values leave out spin–orbit coupling."], "caution": "The crystal's structure or ground state is in some doubt; see the notes after the results.", "values": {"surface_energy_J_per_m2": 1.61, "work_function_eV": 3.13, "tensile_surface_stress_averaged_over_directions_N_per_m": 0.5, "outer_atoms_move_out_from_slab_middle_A": {"Ti": -0.28}, "moment_within_spheres_of_topmost_atoms_μB": {"Ti": 1.18}, "their_moment_within_spheres_in_the_crystal_μB": {"Ti": 0.31}}, "structure": {"cell": {"a": 4.048, "c": 6.216}, "sites": [["Ti", "2a", 0, 0, 0], ["Sb", "2c", "1/3", "2/3", 0.25]], "relaxed_in": "r²SCAN", "starting_structure": "a measured one from the Crystallography Open Database", "slab": {"atoms": 16, "thickness_A": 12.4, "surface_cell": {"a": 4.04, "b": 7.02, "gamma": 90.0}}}, "ground_state": {"method": "r²SCAN", "program": "dft", "energy_above_hull_meV_per_atom": 0, "magnetic_order": "antiferromagnetic", "kind_of_order_is_decided_in_this_method": false}, "notes_on_the_results": {"notes": ["Another cut of this face gives 1.58 J/m².", "The remaining notes are on the crystal's structure and ground state.", "Only estimates put some other structures of this formula higher, so one may still be lower. They rest partly on a stored DFT result in the DFT code's r²SCAN+rVV10, shifted by a fit to the scale of the DFT code's r²SCAN, and partly on structures that a learned potential relaxed, and DFT didn't.", "The magnetic order is undecided, since the lowest states are too close to rank with confidence. DFT often gives a metal weak moments that the real one lacks, so this one's may not be real."]}, "run_times": {"this_property": ["The learned potential PET-OMat, first guess at the structure, which DFT may not use (8 atoms): 8 s on 4 vCPUs (AMD EPYC).", "The learned potential PET-OMat, screening and relaxations of candidate slabs, 4 runs (at most 96 atoms): from 31 s (1 face) to 2.6 min (13 faces) on 16 vCPUs, summing to 4.3 min.", "r²SCAN relaxation in a fixed cell, 5 runs (spin-polarised, cell with vacuum): from 97 s (16 atoms, 54 k-points, 5 steps) to 5.2 min (32 atoms, 30 k-points, 4 steps) on 16 vCPUs (AMD EPYC), summing to 15 min.", "r²SCAN single point, 4 runs (spin-polarised): from 27 s (16 atoms, 616 k-points) to 4.3 min (24 atoms, 84 k-points, cell with vacuum) on 16 vCPUs (AMD EPYC), summing to 8.6 min.", "r²SCAN single point, 3 runs (8 atoms, spin-polarised): from 87 s (1,232 k-points) to 2.1 min (1,176 k-points) on 4 vCPUs (Intel Xeon), summing to 5.3 min.", "r²SCAN single point (32 atoms, 56 k-points, spin-polarised, cell with vacuum): 15 min on 16 vCPUs (AMD EPYC).", "Together these used 12 vCPU-hours.", "These runs were for 4 cuts of its faces together."]}}